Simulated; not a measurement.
{"formula": "Na3PaF8", "space_group": "I4/mmm", "property": "quasiparticle band gap", "method": {"name": "G₀W₀ from r²SCAN with the DFT code's correction for the incomplete basis, without phonons or spin–orbit coupling, but for the values that name the coupling", "program": "The DFT code, with the basis correction from", "known_error": "In our tests on 2 compounds of Ce, G₀W₀ from r²SCAN with the basis correction and the self-energy's diagonal alone was 0.5 eV (382%) wider than the one measured band gap, of 0.13 eV. It lay 0.07 eV below one measured optical gap (2%), which an exciton can lower. Spin–orbit coupling was included in those tests. No compound of Pa was in those tests."}, "notes": ["For the gap with spin–orbit coupling, each band edge is moved as the coupling moves it in r²SCAN.", "Excitons absorb light below this gap: in our calculations on halides by 0.1 eV in a network with a narrow gap, as in PbI₂, and by 0.5 to 2.3 eV where the gap is wide or the complexes are separate, as in NaCl, LiF and Cs₂TiBr₆.", "Coordinates of k are in the reciprocal axes of the conventional cell.", "The remaining notes are on the crystal's structure and ground state.", "Few compounds of Pa have been made, so a missing competing phase is likelier than usual."], "caution": "Some of these results are doubtful; see the notes after them.", "structure": {"cell": {"a": 5.423, "c": 10.817}, "sites": [["Na", "2a", 0, 0, 0], ["Na", "4d", 0, 0.5, 0.25], ["Pa", "2b", 0, 0, 0.5], ["F", "16m", 0.2351, 0.2351, 0.3822]], "relaxed_in": "r²SCAN", "starting_structure": "a measured one from the Crystallography Open Database"}, "values": {"band_gap_eV": 8.94, "gap_type": "indirect, but nearly direct", "valence_top_at": "zone-boundary point k = (0, 0, 1)", "conduction_bottom_at": "zone-boundary point k = (0.5, 0, 0.5)", "least_direct_gap_eV": 8.96, "least_direct_gap_at": "zone-boundary point k = (0, 0, 1)", "numerical_error_eV": 0.25, "quasiparticle_weight_at_valence_top": 0.78, "quasiparticle_weight_at_conduction_bottom": 0.76, "gap_between_the_same_states_in_r²SCAN_eV": 4.94, "gap_between_the_same_states_with_bare_exchange_eV": 22.1, "band_gap_with_spin_orbit_eV": 8.72, "least_direct_gap_with_spin_orbit_eV": 8.74}, "ground_state": {"method": "r²SCAN", "program": "dft", "energy_above_hull_meV_per_atom": 0, "band_gap_eV": 4.94, "band_gap_with_spin_orbit_eV": 4.73, "magnetic_order": "none"}, "notes_on_the_results": {"notes": ["Other k-points, in another valley or along a flat band, lie so near an edge in energy that whether the gap is direct is too close to tell. Taken at face value, the valence band is 0.03 eV lower at Γ than at the zone-boundary point k = (0, 0, 1), and the conduction band is about as high at Γ as at the zone-boundary point k = (0.5, 0, 0.5).", "In r²SCAN the conduction-band bottom is at Γ, where G₀W₀'s band is too near its own bottom to tell which is lower.", "On 32 k-points, with the screening and the empty bands cut off at 100 eV, G₀W₀'s gap is an unconverged 9.49 eV between the final edge states. Extrapolating the mesh, from 16 and 32 points, changes that by 0.00 eV. The DFT code's own correction for the incomplete basis, taken from two further runs on that finer mesh, one without it and one with it and with the program's own choice of bands and screening cutoff, changes it by −0.55 eV. The numerical error is about ±0.25 eV, mostly from the basis. The basis's share of that error isn't measured for this crystal, but is taken as 40% of the correction, and at least 0.25 eV.", "Leaving out phonons usually makes so wide a gap wider than the real one, but G₀W₀ itself can fall short here, and the two errors then partly cancel: against measured gaps with the phonons' narrowing removed, G₀W₀ from r²SCAN (with an extrapolated basis) was 0.3 eV too narrow in MgO and 0.9 in LiF.", "The compact f levels of Pa converge very slowly with the basis in GW, so where they form a band edge, the gap rests on the DFT code's correction for that basis, and may be off by a few tenths of an eV. Its accuracy isn't established for Pa, where the error may be larger.", "An empty f level of Pa may form the conduction bottom.", "As is usual, this G₀W₀ takes only the self-energy's diagonal, and linearises the quasiparticle equation. The weights Z are from the runs without the basis correction.", "The DFT code gives the quasiparticle levels and their correction for the basis, and our own scripts extrapolate them in k-points and interpolate them onto a denser mesh of k-points."]}, "run_times": {"this_property": ["G₀W₀@r²SCAN quasiparticle energies with their ground state, 2 runs (12 atoms, 409 bands, 100 eV screening cutoff): 20 s (16 k-points) and 34 s (32 k-points) on 4 vCPUs (Intel Xeon).", "r²SCAN single point with band energies (12 atoms, 75 k-points, bands at 6 k-points): 17 s on 4 vCPUs (Intel Xeon).", "G₀W₀@r²SCAN quasiparticle energies without the basis correction, with their ground state (12 atoms, 32 k-points, 409 bands, 100 eV screening cutoff): 40 s on 4 vCPUs (Intel Xeon).", "G₀W₀@r²SCAN quasiparticle energies with the basis correction, with their ground state (12 atoms, 32 k-points, 290 bands, 101 eV screening cutoff): 42 s on 4 vCPUs (Intel Xeon).", "r²SCAN+SOC single point with band energies (12 atoms, 75 k-points, with a search for the band edges over many further k-points): 8 s on 16 vCPUs (AMD EPYC).", "Together these used 12 vCPU-minutes."]}}